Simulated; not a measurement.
{"formula": "CaC4O4", "space_group": "I4_1/amd", "property": "Seebeck coefficient against doping and temperature", "of": {"carriers": "electrons"}, "method": {"name": "Boltzmann equation at a constant relaxation time, on HSE06's bands with spin–orbit coupling, as our own script fitted them to its levels and r²SCAN's", "program": "The DFT code and BoltzTraP2 26.3.1", "known_error": "In our only tests with gaps over 1 eV in r²SCAN, on three oxides and TiCoSb, whose gaps reach 2.2 eV, it fell short of all 14 measured coefficients, typically by a third."}, "notes": ["BoltzTraP2 interpolated the bands from 56 k-points that symmetry leaves distinct, and misses further points near the edges by about 2 meV.", "Each mass is that of one parabolic band with as many electrons and the same conductivity or Seebeck coefficient.", "The values without an axis are for grains of all orientations side by side.", "While one sign of carrier conducts, the coefficient depends on how the relaxation time changes with energy, and not on its length. The second set of values has scattering in proportion to the density of states, which in doped crystals missed measurements by more, nearly always falling short, and sometimes had the wrong sign.", "Doping only moves the Fermi level in the static crystal's bands, which is crude at 10²¹ per cm³. Phonon drag and polarons are left out, and whether the crystal can be so doped or so heated isn't calculated.", "The remaining notes are on the crystal's structure and ground state.", "The gap in r²SCAN is typically 20 to 30% too narrow, by our tests."], "caution": "Some of these results are doubtful; see the notes after them.", "values": {"net_doping_per_cm3": [1e+18, 1e+19, 1e+20, 1e+21], "seebeck_coefficient_microvolt_per_K": {"300 K": [-662, -464, -269, -104], "600 K": [-751, -552, -355, -168], "900 K": [-792, -593, -395, -200]}, "seebeck_coefficient_with_scattering_by_density_of_states_microvolt_per_K": {"300 K": [-605, -407, -214, -54], "600 K": [-692, -494, -297, -114], "900 K": [-744, -546, -348, -158]}, "seebeck_coefficient_by_axis_microvolt_per_K": {"a": {"300 K": [-670, -472, -277, -114], "600 K": [-764, -566, -369, -182], "900 K": [-804, -606, -408, -212]}, "c": {"300 K": [-653, -455, -260, -91], "600 K": [-733, -534, -337, -147], "900 K": [-772, -574, -376, -180]}}, "conductivity_over_relaxation_time_1e18_per_ohm_m_s": {"300 K": [0.013, 0.13, 1.2, 11], "600 K": [0.01, 0.1, 0.99, 8.9], "900 K": [0.008, 0.08, 0.79, 7.3]}, "conductivity_over_relaxation_time_by_axis_1e18_per_ohm_m_s": {"a": {"300 K": [0.01, 0.1, 0.99, 9.2], "600 K": [0.0087, 0.087, 0.86, 8.1], "900 K": [0.0073, 0.073, 0.73, 6.9]}, "c": {"300 K": [0.018, 0.18, 1.8, 14], "600 K": [0.013, 0.13, 1.3, 11], "900 K": [0.0093, 0.093, 0.92, 8.0]}}, "fermi_level_above_the_conduction_band_bottom_eV": {"300 K": [-0.14, -0.08, -0.01, 0.08], "600 K": [-0.33, -0.21, -0.09, 0.05], "900 K": [-0.55, -0.38, -0.19, 0.0]}, "conductivity_mass_in_electron_masses": {"300 K": [2.2, 2.2, 2.3, 2.6], "600 K": [2.8, 2.8, 2.8, 3.2], "900 K": [3.5, 3.5, 3.6, 3.9]}, "seebeck_mass_in_electron_masses": {"300 K": [3.7, 3.7, 3.7, 3.8], "600 K": [3.7, 3.7, 3.7, 3.6], "900 K": [3.4, 3.4, 3.3, 3.2]}, "highest_power_factor_over_relaxation_time_1e10_W_per_m_K2_s": {"300 K": 13, "600 K": 25, "900 K": 29}, "doping_at_that_power_factor_per_cm3": {"300 K": 5e+20, "600 K": 1e+21, "900 K": 1e+21}, "seebeck_coefficient_at_that_power_factor_microvolt_per_K": {"300 K": -147, "600 K": -171, "900 K": -200}, "gap_of_these_bands_eV": 5.43}, "structure": {"origin_choice": 2, "cell": {"a": 6.9, "c": 10.211}, "sites": [["Ca", "4a", 0, 0.75, 0.125], ["C", "8e", 0, 0.25, 0.1749], ["C", "8e", 0, 0.25, 0.3159], ["O", "16h", 0, 0.0901, 0.1162]], "relaxed_in": "r²SCAN", "starting_structure": "a calculated one from the Materials Project"}, "ground_state": {"method": "r²SCAN", "program": "dft", "energy_above_hull_meV_per_atom": 352, "magnetic_order": "none"}, "notes_on_the_results": {"notes": ["The bands are r²SCAN's, corrected by a fit to HSE06's own levels at 42 k-points. Near the edges the fit misses a point that is left out of it by about 5 meV, on average.", "The bands have a gap of 5.43 eV, against a gap of 4.29 eV in r²SCAN with spin–orbit coupling.", "Within 0.3 eV of their bottom, the conduction bands have minima at the zone-boundary point k = (0, 0, 1) (one valley, shared by 2 bands). Here k is in the reciprocal axes of the conventional cell. Valleys with a barrier of under 15 meV between them count as one.", "The highest power factor is sought among the dopings of 10¹⁷ to 10²¹ per cm³ that give the coefficient the carriers' own sign, and leave the Fermi level within 0.5 eV of the gap. At 900 K it is still rising at one of those limits."]}, "run_times": {"this_property": ["r²SCAN+SOC single point with band energies, 4 runs (18 atoms, 75 k-points): from 9 s (bands at 5 k-points) to 25 s (bands at 66 k-points) on 16 vCPUs (AMD EPYC), summing to 58 s.", "Gaussian-process model of a hybrid's correction to the bands, 3 runs: 1 to 2 s each on 4 vCPUs (Intel Xeon), summing to 4 s.", "HSE06+SOC single point with band energies, 2 runs (18 atoms, 16 k-points, light settings): 81 s (bands at 16 k-points) and 1.7 min (bands at 21 k-points) on 16 vCPUs (AMD EPYC).", "BoltzTraP2, band interpolation and Boltzmann transport (18 atoms, 16 bands, 56 irreducible k-points): 6 s on 4 vCPUs (Intel Xeon).", "BoltzTraP2, band interpolation and search for valleys (18 atoms, 16 bands, 56 irreducible k-points): 2 s on 4 vCPUs (Intel Xeon).", "Together these used 65 vCPU-minutes."]}}